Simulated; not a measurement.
{"formula": "Ba2P2Se6", "space_group": "R-3", "property": "band gap under pressure", "method": {"name": "r²SCAN+rVV10, from cells of slightly less and more volume with the shape and atoms relaxed, at 0 K", "program": "dft", "known_error": "In our tests of r²SCAN on nine mostly stiff crystals without moments, the gap's dE/d ln V was on average 1.0 eV from the measured one and its dE/dP 7 meV per GPa, though a soft crystal's error per GPa can be many times that."}, "notes": ["The remaining notes are on the crystal's structure and ground state.", "The gap in r²SCAN+rVV10 is typically 20 to 30% too narrow, by our tests."], "caution": "Some of these results are doubtful; see the notes after them.", "structure": {"cell": {"a": 7.075, "c": 19.526}, "sites": [["Ba", "6c", 0, 0, 0.243], ["P", "6c", 0, 0, 0.4436], ["Se", "18f", 0.0066, 0.4781, 0.7471]], "relaxed_in": "r²SCAN+rVV10", "starting_structure": "a guess, made by putting other elements into another crystal's structure, and relaxing or resizing it with learned potentials"}, "values": {"gap_slope_with_pressure_meV_per_GPa": -70.8, "gap_slope_with_log_volume_eV": 2.26, "least_direct_gap_slope_with_log_volume_eV": 3.62, "hydrostatic_bulk_modulus_GPa": 31.9}, "ground_state": {"method": "r²SCAN+rVV10", "program": "dft", "energy_above_hull_meV_per_atom": 50, "band_gap_eV": 1.57, "magnetic_order": "none"}, "notes_on_the_results": {"notes": ["With 2% less and more volume (steps of 0.02 in ln V), and the shape and atoms relaxed, the pressure changes by +0.68 and −0.60 GPa, which is a bulk modulus of 31.9 GPa. Each 1% of volume changes a by 0.26% and c by 0.47%.", "The r²SCAN+rVV10 gap changes by −43 meV when squeezed and by +48 meV when stretched, so dE/d ln V is 2.26 eV and dE/dP is −70.8 meV per GPa.", "The least direct gap changes by −70 meV when squeezed and by +75 meV when stretched, so its dE/d ln V is 3.62 eV and its dE/dP is −113.5 meV per GPa.", "A small strain leads to a lower energy, so the structure may be unstable, and these results are for it with its symmetry kept.", "The remaining notes are on the crystal's structure and ground state.", "The crystal lies 50 meV per atom above another structure of this formula, a measured one (COD 1536191) in space group P2_1/c."]}, "run_times": {"this_property": ["r²SCAN+rVV10 relaxation in a fixed cell, 5 runs (10 atoms, 162 k-points): from 6 s (1 step) to 31 s (6 steps) on 16 vCPUs, summing to 71 s.", "r²SCAN+rVV10 single point with band energies, 3 runs (10 atoms, 50 k-points, bands at 16 k-points): 16 to 19 s each on 4 vCPUs (Intel Xeon), summing to 53 s.", "Together these used 22 vCPU-minutes."]}}